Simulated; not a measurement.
{"formula": "Al2O3", "space_group": "R-3c", "property": "sound speeds, the Debye temperature, and rough estimates of the thermal conductivity", "method": {"name": "Christoffel's equation for sound, starting from the crystal as relaxed in optB88-vdW", "program": "VASP 6.6.1", "run_in": "optB88-vdW", "by_quantity": ["Debye temperature, longitudinal speed of sound, transverse speed of sound: optB88-vdW, from the elastic constants"], "in_general": "The elastic constants, from strained cells in the ground state's own method, give the speeds and the Debye temperature. Cahill's model gives the conductivity of a glass, and Slack's formula a rough one for the crystal, with no scattering calculated and the anharmonicity guessed from Poisson's ratio. In our test on 51 measured crystals, with r²SCAN's elastic constants, Slack's was typically off by a factor of 2.6, either way. The ground state's own program gives the stresses. Our own scripts fit the elastic constants to them, and apply the published formulas."}, "values": {"longitudinal_sound_speed_of_a_polycrystal_in_km/s": 10.65, "shear_sound_speed_of_a_polycrystal_in_km/s": 6.25, "Debye_mean_of_the_sound_speeds_in_km/s": 6.92, "highest_sound_speed_in_any_direction_in_km/s": 11.05, "lowest_sound_speed_in_any_direction_in_km/s": 5.65, "acoustic_impedance_of_a_polycrystal_in_MRayl": 41.5, "Debye_temperature_from_the_elastic_constants_in_K": 1002, "least_lattice_thermal_conductivity_at_300_K_by_Cahill's_model_in_W/(m_K)": 1.78, "lattice_thermal_conductivity_at_300_K_by_Slack's_formula_in_W/(m_K)": 47.1}, "structure": {"cell": {"a": 4.797, "c": 13.077}, "sites": [["Al", "12c", 0, 0, 0.1477], ["O", "18e", 0.3062, 0, 0.25]], "relaxed_in": "optB88-vdW", "starting_structure": "a measured one from the Crystallography Open Database"}, "notes_on_the_results": {"notes": ["Sound, from the elastic constants by VASP's optB88-vdW: in a polycrystal 10.65 km/s lengthwise and 6.25 in shear, from a bulk modulus of 239 GPa, a shear modulus of 152 GPa and a density of 3.90 g/cm³. Its acoustic impedance is 41.5 MRayl.", "The three waves' speeds in km/s are 10.93, 6.61 and 5.65 along a; 10.94, 5.95 and 5.95 along c. Over all directions they range from 5.65 to 11.05.", "Debye temperature: 1002 K, from a mean speed of 6.92 km/s, which is over the single crystal's directions and weights the slowest waves most.", "Cahill's model gives 1.78 W/(m K) at 300 K for the conductivity that its lattice would have as a glass, which is roughly the least that it could have.", "Slack's formula gives 47 W/(m K) at 300 K, for 10 atoms in the primitive cell and a Grüneisen parameter of 1.44, which is only guessed from Poisson's ratio, 0.24. No scattering of phonons was calculated."]}, "run_times": {"this_calculation": ["The learned potential PET-OMat, finite-difference Hessian to precondition DFT's relaxation, 4 runs (10 atoms): 10 s each on 4 vCPUs (AMD EPYC), summing to 40 s.", "VASP, optB88-vdW relaxation in a fixed cell for the elastic constants, 4 runs (10 atoms, 6×6×6 k-mesh): from 53 s (2 steps) to 93 s (3 steps) on 16 vCPUs (AMD EPYC), summing to 4.7 min.", "Together these used 78 vCPU-minutes."]}}